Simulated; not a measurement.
{"formula": "TlPt2S3", "space_group": "P-3m1", "property": "Seebeck coefficient against doping and temperature", "of": {"carriers": "holes"}, "method": {"name": "Boltzmann equation at a constant relaxation time, on HSE06's bands with spin–orbit coupling, as our own script fitted them to its levels and r²SCAN's", "program": "The DFT code and BoltzTraP2 26.3.1", "known_error": "In our only tests with gaps over 1 eV in r²SCAN, on three oxides and TiCoSb, whose gaps reach 2.2 eV, it fell short of all 14 measured coefficients, typically by a third."}, "notes": ["BoltzTraP2 interpolated the bands from 335 k-points that symmetry leaves distinct, and misses further points near the edges by about 2 meV.", "Each mass is that of one parabolic band with as many holes and the same conductivity or Seebeck coefficient.", "The values without an axis are for grains of all orientations side by side.", "While one sign of carrier conducts, the coefficient depends on how the relaxation time changes with energy, and not on its length. The second set of values has scattering in proportion to the density of states, which in doped crystals missed measurements by more, nearly always falling short, and sometimes had the wrong sign.", "Doping only moves the Fermi level in the static crystal's bands, which is crude at 10²¹ per cm³. Phonon drag and polarons are left out, and whether the crystal can be so doped or so heated isn't calculated."], "caution": "The crystal's structure or ground state is in some doubt; see the notes after the results.", "structure": {"cell": {"a": 7.136, "c": 6.079}, "sites": [["Tl", "2d", "1/3", "2/3", 0.3736], ["Pt", "1a", 0, 0, 0], ["Pt", "3e", 0.5, 0, 0], ["S", "6i", 0.1698, 0.8302, 0.8075]], "relaxed_in": "r²SCAN", "starting_structure": "a calculated one from the Materials Project"}, "values": {"net_doping_per_cm3": [1e+18, 1e+19, 1e+20, 1e+21], "seebeck_coefficient_microvolt_per_K": {"300 K": [563, 367, 186, 74], "600 K": [675, 477, 284, 116], "900 K": [724, 528, 332, 144]}, "seebeck_coefficient_with_scattering_by_density_of_states_microvolt_per_K": {"300 K": [482, 288, 116, -3], "600 K": [590, 392, 200, 45], "900 K": [652, 457, 261, 89]}, "seebeck_coefficient_by_axis_microvolt_per_K": {"a": {"300 K": [555, 359, 180, 71], "600 K": [671, 473, 280, 116], "900 K": [724, 530, 333, 150]}, "c": {"300 K": [571, 375, 192, 76], "600 K": [679, 481, 288, 116], "900 K": [723, 527, 330, 139]}}, "conductivity_over_relaxation_time_1e18_per_ohm_m_s": {"300 K": [0.055, 0.54, 5.1, 35], "600 K": [0.04, 0.39, 3.8, 29], "900 K": [0.029, 0.29, 2.8, 23]}, "conductivity_over_relaxation_time_by_axis_1e18_per_ohm_m_s": {"a": {"300 K": [0.042, 0.42, 3.9, 25], "600 K": [0.029, 0.29, 2.8, 20], "900 K": [0.021, 0.21, 2.1, 17]}, "c": {"300 K": [0.079, 0.79, 7.7, 56], "600 K": [0.061, 0.6, 5.9, 45], "900 K": [0.045, 0.45, 4.4, 36]}}, "undoped_seebeck_coefficient_microvolt_per_K": {"900 K": -228}, "undoped_seebeck_coefficient_with_scattering_by_density_of_states_microvolt_per_K": {"900 K": -180}, "undoped_seebeck_coefficient_by_axis_microvolt_per_K": {"a": {"900 K": -297}, "c": {"900 K": -150}}, "undoped_conductivity_over_relaxation_time_1e18_per_ohm_m_s": {"900 K": 0.0023}, "undoped_conductivity_over_relaxation_time_by_axis_1e18_per_ohm_m_s": {"a": {"900 K": 0.0018}, "c": {"900 K": 0.0032}}, "undoped_carriers_of_each_sign_per_cm3": {"900 K": 3e+16}, "fermi_level_below_the_valence_band_top_eV": {"300 K": [-0.1, -0.04, 0.03, 0.15], "600 K": [-0.28, -0.16, -0.03, 0.12], "900 K": [-0.48, -0.3, -0.12, 0.09]}, "conductivity_mass_in_electron_masses": {"300 K": [0.52, 0.52, 0.55, 0.8], "600 K": [0.71, 0.71, 0.74, 0.98], "900 K": [0.96, 0.97, 0.99, 1.2]}, "seebeck_mass_in_electron_masses": {"300 K": [1.7, 1.7, 1.8, 2.5], "600 K": [2.0, 2.0, 2.1, 2.2], "900 K": [2.0, 2.0, 2.0, 1.9]}, "highest_power_factor_over_relaxation_time_1e10_W_per_m_K2_s": {"300 K": 20, "600 K": 44, "900 K": 51}, "doping_at_that_power_factor_per_cm3": {"300 K": 7e+20, "600 K": 5e+20, "900 K": 6e+20}, "seebeck_coefficient_at_that_power_factor_microvolt_per_K": {"300 K": 88, "600 K": 163, "900 K": 184}, "with_a_coefficient_of_at_least_100_microvolt_per_K": {"highest_power_factor_over_relaxation_time_1e10_W_per_m_K2_s": {"300 K": 20}, "doping_at_that_power_factor_per_cm3": {"300 K": 5e+20}, "seebeck_coefficient_at_that_power_factor_microvolt_per_K": {"300 K": 100}}, "gap_of_these_bands_eV": 1.51}, "ground_state": {"method": "r²SCAN", "program": "dft", "energy_above_hull_meV_per_atom": 0, "magnetic_order": "none"}, "notes_on_the_results": {"notes": ["The bands are r²SCAN's, corrected by a fit to HSE06's own levels at 36 k-points. Near the edges the fit misses a point that is left out of it by about 6 meV, on average.", "The bands have a gap of 1.51 eV, against a gap of 1.06 eV in r²SCAN with spin–orbit coupling.", "Within 0.3 eV of their top, the valence bands have maxima at M (3 valleys), at a point near k = (0, 0, 0.33) (2 valleys, 0.03 eV lower) and at L (3 valleys, 0.15 eV lower). Here k is in the reciprocal axes of the conventional cell. Valleys with a barrier of under 15 meV between them count as one.", "The undoped values hang on the gap, and the coefficient above all on the assumption that electrons and holes have the same relaxation time. At 900 K they hold only for a perfect crystal, since a real one's defects can outnumber so few carriers. At 300 and 600 K the gap is too wide for the sums to give them.", "The highest power factor is sought among the dopings of 10¹⁷ to 10²¹ per cm³ that give the coefficient the carriers' own sign, and leave the Fermi level within 0.5 eV of the gap. At 300 K its coefficient is under 100 μV/K in size, so the carriers' own conduction of heat would leave a poor thermoelectric.", "The remaining notes are on the crystal's structure and ground state.", "Without spin–orbit coupling, a narrow gap in r²SCAN of a compound of Sb, Te, Hg or Tl can be too wide as well as too narrow."]}, "run_times": {"this_property": ["r²SCAN+SOC single point with band energies, 8 runs (12 atoms, 48 k-points): from 11 s (bands at 6 k-points) to 36 s (bands at 80 k-points) on 16 vCPUs (Intel Xeon), summing to 3.0 min.", "Gaussian-process model of a hybrid's correction to the bands, 3 runs: 1 s each on 4 vCPUs (AMD EPYC), summing to 3 s.", "HSE06+SOC single point with band energies, 2 runs (12 atoms, 18 k-points, light settings): 3.8 min (bands at 12 k-points) and 8.6 min (bands at 18 k-points) on 16 vCPUs (Intel Xeon).", "BoltzTraP2, band interpolation and Boltzmann transport (12 atoms, 11 bands, 335 irreducible k-points): 4 s on 4 vCPUs (AMD EPYC).", "BoltzTraP2, band interpolation and search for valleys (12 atoms, 11 bands, 335 irreducible k-points): 2 s on 4 vCPUs (AMD EPYC).", "Together these used 4.1 vCPU-hours."]}}